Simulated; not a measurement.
{"property": "capture of carriers at a defect's level", "host": "Hf₀.₅Zr₀.₅O₂ in hafnia's polar orthorhombic form, with Hf and Zr in alternate (001) planes", "formula": "HfZrO4", "space_group": "Pc", "defect": "C on a site of O next to an interstitial H", "symbol": "C_O–H_i", "level": "(0/-1)", "lies_on": "site 2 of O's 4 kinds (2 Hf and 1 Zr at a mean 2.11 Å in the crystal)", "method": "Every value is calculated by DFT, and not measured, in our plane-wave PAW DFT code. Each is under its method's name: the screened hybrid HSE06; DD-r²SCAN, which is r²SCAN with a share of 1/ε∞ = 0.205 of unscreened exact exchange; the middle-range hybrid HISS; or plain r²SCAN, whose gap is too narrow. The cell has 144 sites, on r²SCAN's lattice, with one mean-value k-point and smooth cutoffs centred on 510 eV (HSE06 and HISS) and 540 eV (DD-r²SCAN and r²SCAN). Each charge's start came from a search of many sites, shapes and spins in r²SCAN and HSE06, on an earlier build. HSE06 relaxed those starts. To find two states that a downhill path joins, one charge's structure is then given the other charge and relaxed. Each method relaxed both states at those spins, and followed each along the line through the minima, with closed shells kept unpolarised. Lower electronic states were searched for at both minima's structures, and not at the other points. The points take a looser SCF tolerance than the default, which moved a test's energy by under 0.2 meV. Where the carrier leaves its orbital on the defect, the difference of the two curves is extended as a straight line. Levels have Kumagai and Oba's correction (Phys. Rev. B 89, 195205), and count from that method's own band edges. The ions beyond the cell are added, as a second vibration that a point charge displaces, to the relaxation energies, Huang–Rhys factors, light, barriers and cross-sections. Cross-sections follow Alkauskas, Yan and Van de Walle (Phys. Rev. B 90, 075202), on each method's anharmonic curves. All take HSE06's electron–phonon coupling with the bands within 26 meV of the edge, uncorrected for the cell's charge, and a point charge's Sommerfeld factor at HSE06's harmonic mean mass. That analysis is by our own code. There is no spin–orbit coupling, dispersion term, vibrational entropy or narrowing of the gap by vibrations.", "lab_check": {"result": "This kind missed most of the marks that were set before it was compared with measurements. Only its levels passed. The figures are HSE06's, mostly for Si, Ge and GaN, and no gate oxide or silicon nitride was checked.", "levels": "Passed in HSE06 and DD-r²SCAN, and missed in the other two. 55 of 57 were found, and missed by 0.13 eV on average (10% of the gap), and by up to 0.67. DD-r²SCAN's missed by 0.13, HISS's by 0.18 and r²SCAN's by 0.28. Differences within a host missed by 0.14 eV, which is 90% of their mean size, though those over 0.2 eV had the right sign in 93% of pairs. The only three in oxides (Ga₂O₃ and ZnO) were all about 0.4 eV too shallow (34 to 71% of their depth). HSE06's gaps of GaN and AlN are 8% too narrow, and the other hybrids' 5 to 16% too wide. Oxides' gaps may be further off.", "relaxation_energies": "Missed. 20 were too large by 0.17 eV on average (53% of the measured mean), as an offset and not a factor, and the other hybrids' were larger still. In GaN about 0.07 eV of that comes from how the measured ones are defined. Changes within a host were good to 28%, and those over 0.1 eV had the right sign in 96% of pairs. Ten phonon energies were 37% too low, largely as they leave out the ions beyond the cell.", "light": "Missed. All 16 energies were too low, by 0.45 eV on average (17%; DD-r²SCAN's missed by 12% and HISS's by 11%) and by up to 1.3 in ZnO, though changes over 0.2 eV within a host all had the right sign. Ten widths in GaN were within 11% on average, but their order was unreliable.", "cross_sections": "Missed badly. 30 of 44 got a value. The 16 that release under three times their relaxation energy were off by a median factor of 10, and by up to 10⁵. The other 14 were off by a median factor of about 6,000, and by up to 10¹⁰ or more, nearly all too low, as were all 7 at attractive centres.", "barriers": "Missed. The cross-sections' own had a value for only 11, which missed by 0.02 eV on average, or as much as their size. Of the 16 classical barriers on the curves, 8 were under 0.1 eV, and the rest were 0.12 to 2.3 eV. So a high barrier or a small cross-section here doesn't show that the real capture is slow."}, "known_error": "A random sample, of 69 levels of 25 defects, was repeated in HSE06 in a cell about twice as large, at one k-point. In gaps over 2 eV the levels moved by 0.3% of the gap on average, the relaxation energies by 1.5% of their mean and the barriers by 5% of theirs. In narrower gaps those were 1.3%, 7% and 27%, the last mostly in a few cases. Cross-sections typically moved under twofold, but at worst by over 10⁵ (in Ge). By the later, fuller set of those repeats, about one in nine distances between the minima, and one in seven Huang–Rhys factors, moved by 10% or more. Searching 26 crossings in all coordinates changed their barriers by about 20% of their mean, and lowered 5 by over 0.1 eV. In a small cell, VASP's HSE06 repeated 172 sums of the two relaxation energies to 0.3% of their mean in the wider gaps, and to 0.5% in the narrower. In one more it ended in another electronic state, and was 55% higher. A barrier that rests on an extended curve is rough. Searching 61 defects again, with three times the random moves, found a lower state at 7 of their 183 stable charges (4%).", "definitions": "Q is the mass-weighted distance along the straight line from the higher charge's minimum (x = 0) to the lower's (x = 1). A charge's relaxation energy is its energy at the other's structure above its own minimum. Its phonon energy is from the cell's curvature along Q about that minimum, and its Huang–Rhys factor counts the phonons in its relaxation. A barrier on the curves is the least classical energy at which the two states meet, with the carrier at its band's edge. Tunnelling or a crossing off the line can make a real activation energy far lower, and a repulsive centre's field adds to it. Marcus's is (released − λ)²/4λ, for the mean relaxation energy λ, where the two are within twofold. A capture is inverted if it releases more than the final charge's relaxation energy. Light's energies are vertical ones, between the level and that band's edge. They're given where they lie in the gap and both charges keep the carrier on the defect, and don't show that it glows. A width is at half height, for a Gaussian. It takes one vibration along the line for all those in the cell, and so is narrower than they would give wherever soft and stiff ones both take part. A cross-section is for direct capture by many phonons alone, into one final structure, and is the coefficient over √(3kT/m), with the density-of-states mass. It leaves out capture through excited or hydrogen-like states, other vibrations, Auger capture and light, so a real one can be far larger. The carrier is taken to be in its band, though many oxides trap holes by themselves. A host's atom between the sites, with an empty site beside it, has sometimes just swung aside by about 1 Å, with its bonds whole. A small v is a vacancy.", "notes_with_values_in_HSE06_unless_they_name_another_method": ["In this host HSE06 traps a hole with no defect, about 0.35 eV from its band's edge. So a defect binds one only by as much as its level is deeper than that.", "Some of these results are doubtful; see the notes after them."], "band_gap_eV": {"HSE06": 5.62, "DD-r²SCAN": 6.33, "HISS": 6.49, "r²SCAN": 4.47}, "level_above_valence_band_eV": {"HSE06": 2.78, "DD-r²SCAN": 3.24, "HISS": 3.46, "r²SCAN": 2.08}, "distance_between_the_minima_u½Å": {"HSE06": 2.68, "DD-r²SCAN": 2.7, "HISS": 2.71, "r²SCAN": 2.61}, "longest_move_of_an_atom_Å": {"HSE06": 0.38, "DD-r²SCAN": 0.37, "HISS": 0.37, "r²SCAN": 0.37}, "part_of_each_relaxation_energy_from_ions_beyond_the_cell_eV": 0.29, "states": [{"charge": 0, "net_spin_μB": 1, "structure_in_HSE06": "One H lies between the sites, with 1 C at 1.10 Å, 7 O at 2.29 to 2.66 Å, 1 Zr at 2.43 Å and 3 Hf at 2.49 to 2.73 Å. One C lies on a 3-fold site of O, with 1 H at 1.10 Å, 2 Hf at 2.15 to 2.30 Å, 1 Zr at 2.29 Å and 4 O at 2.63 to 2.77 Å. Those two atoms are 1.10 Å apart. Only an atom's twelve nearest neighbours are counted, and others may be as near as the last.", "relaxation_energy_eV": {"HSE06": 1.11, "DD-r²SCAN": 1.14, "HISS": 1.19, "r²SCAN": 1.03}, "phonon_energy_meV": {"HSE06": 34, "DD-r²SCAN": 34, "HISS": 35, "r²SCAN": 33}, "Huang_Rhys_factor": {"HSE06": 27.0, "DD-r²SCAN": 28.0, "HISS": 29.0, "r²SCAN": 26.0}}, {"charge": -1, "net_spin_μB": 0, "structure_in_HSE06": "One H lies between the sites, with 1 C at 1.10 Å, 3 O at 2.12 to 2.38 Å, 1 Hf at 2.39 Å and 1 Zr at 2.39 Å. One C lies on a 3-fold site of O, with 1 H at 1.10 Å, 2 Hf at 2.10 to 2.15 Å, 1 Zr at 2.18 Å and 1 O at 2.63 Å. Those two atoms are 1.10 Å apart.", "relaxation_energy_eV": {"HSE06": 1.14, "DD-r²SCAN": 1.17, "HISS": 1.22, "r²SCAN": 1.07}, "phonon_energy_meV": {"HSE06": 34, "DD-r²SCAN": 34, "HISS": 34, "r²SCAN": 33}, "Huang_Rhys_factor": {"HSE06": 29.0, "DD-r²SCAN": 30.0, "HISS": 31.0, "r²SCAN": 27.0}}], "electron_capture": {"reaction": "C_O–H_i(0) + e⁻ → C_O–H_i(-1)", "centre": "neutral", "energy_released_eV": {"HSE06": 2.84, "DD-r²SCAN": 3.09, "HISS": 3.04, "r²SCAN": 2.38}, "Marcus's_barrier_eV": {"HSE06": 0.65, "DD-r²SCAN": 0.81, "HISS": 0.7, "r²SCAN": 0.43}, "emitted_light_eV": {"HSE06": 1.7, "DD-r²SCAN": 1.92, "HISS": 1.82, "r²SCAN": 1.31}, "its_width_at_0_K_eV": {"HSE06": 0.51, "DD-r²SCAN": 0.52, "HISS": 0.53, "r²SCAN": 0.5}, "absorbed_light_that_frees_the_carrier_eV": {"HSE06": 3.95, "DD-r²SCAN": 4.23, "HISS": 4.23, "r²SCAN": 3.41}, "doubts_on_the_cross_section": "With the coupling at C_O–H_i(0) instead, HSE06 gives 2.4e-23 cm².", "direct_multiphonon_cross_section_at_300_K_cm²": {"HSE06": 4.6e-22, "DD-r²SCAN": 1.2e-23, "HISS": 1.3e-22, "r²SCAN": 1.2e-19}, "its_range_among_the_hybrids_in_decades": 1.6, "in_HSE06": {"coupling_eV_per_u½Å": 0.018, "coupling_taken_at": "C_O–H_i(-1)", "Sommerfeld_factor_at_300_K": 1.0, "coefficient_at_300_K_cm³_per_s": 4e-15, "cross_section_cm²": {"150 K": 7.2e-23, "450 K": 3.9e-21}, "its_activation_energy_near_300_K_eV": 0.11}}, "hole_capture": {"reaction": "C_O–H_i(-1) + h⁺ → C_O–H_i(0)", "centre": "attractive", "energy_released_eV": {"HSE06": 2.78, "DD-r²SCAN": 3.24, "HISS": 3.46, "r²SCAN": 2.08}, "barrier_rests_on_an_extended_curve_in": "HSE06, DD-r²SCAN, HISS and r²SCAN", "Marcus's_barrier_eV": {"HSE06": 0.61, "DD-r²SCAN": 0.94, "HISS": 1.05, "r²SCAN": 0.26}, "emitted_light_eV": {"HSE06": 1.67, "DD-r²SCAN": 2.1, "HISS": 2.27, "r²SCAN": 1.06}, "its_width_at_0_K_eV": {"HSE06": 0.49, "DD-r²SCAN": 0.5, "HISS": 0.51, "r²SCAN": 0.47}, "absorbed_light_that_frees_the_carrier_eV": {"HSE06": 3.92, "DD-r²SCAN": 4.41, "HISS": 4.67, "r²SCAN": 3.15}, "doubts_on_the_cross_section": "With the coupling at C_O–H_i(-1) instead, HSE06 gives 4.4e-21 cm². An attractive centre often captures much faster through its hydrogen-like states.", "direct_multiphonon_cross_section_at_300_K_cm²": {"HSE06": 1.8e-19, "DD-r²SCAN": 1.2e-22, "HISS": 1.1e-23, "r²SCAN": 1.3e-15}, "its_range_among_the_hybrids_in_decades": 4.2, "in_HSE06": {"coupling_eV_per_u½Å": 0.12, "coupling_taken_at": "C_O–H_i(0)", "Sommerfeld_factor_at_300_K": 9.0, "coefficient_at_300_K_cm³_per_s": 1.3e-12, "cross_section_cm²": {"150 K": 3.8e-20, "450 K": 1.4e-18}, "its_activation_energy_near_300_K_eV": 0.1}}, "agreement_between_methods": {"the_level_lies": {"in the gap's lower half": "HSE06 and r²SCAN", "in the gap's upper half": "DD-r²SCAN and HISS"}, "the_lower_barrier_on_the_curves_is": {"neither, within 0.05 eV or both too high": "HSE06", "the electron's": "DD-r²SCAN and HISS", "the hole's": "r²SCAN"}, "the_electron's_capture_is": {"inverted": "HSE06, DD-r²SCAN, HISS and r²SCAN"}, "the_hole's_capture_is": {"inverted": "HSE06, DD-r²SCAN, HISS and r²SCAN"}, "range_of_λ_among_the_hybrids_as_percent_of_its_mean": 7}, "atoms_in_HSE06": {"orbital_that_takes_the_carrier": "By Löwdin's projections at x = 0.5 and one k-point, which can make like atoms differ, it has 55% on C1 (mostly p), 10% on Hf2 (mostly d), 8% on Zr1 (mostly d) and 5% on Hf1 (mostly d), and 2% on the half of the atoms that is furthest from the defect.", "bonds_and_near_distances_that_change_most_Å_from_0_to_-1": ["Zr1–H1 2.772 → 2.389", "Zr2–H1 2.428 → 2.757", "Hf1–H1 2.542 → 2.391", "Hf2–C1 2.296 → 2.149", "Hf2–H1 2.489 → 2.630", "Zr1–C1 2.291 → 2.177"], "columns": "atom | place at x = 0, in Å from the defect's middle | move to x = 1, in Å | moments at x = 0 and 1, in μB | Bader charges likewise", "nearest_atoms": ["C1 | -0.25 0.32 -0.37 | -0.11 -0.01 -0.05 | 0.55 0.00 | -1.07 -1.48", "H1 | 0.25 -0.32 0.37 | 0.19 0.03 -0.33 | 0.03 0.00 | -0.09 -0.08", "Hf1 | 0.55 2.21 0.28 | -0.04 -0.11 -0.03 | 0.04 0.00 | 2.67 2.63", "Zr1 | 0.15 -0.71 -2.37 | -0.01 0.07 0.07 | 0.08 0.00 | 2.65 2.60", "O1 | 1.74 -1.66 1.49 | 0.00 0.00 -0.01 | 0.00 0.00 | -1.39 -1.39", "Hf2 | -2.19 -0.77 0.22 | 0.04 0.07 0.01 | 0.11 0.00 | 2.71 2.66", "O2 | 1.54 -1.67 -1.05 | 0.04 -0.02 -0.01 | 0.02 0.00 | -1.39 -1.40", "O3 | 1.02 1.09 2.14 | -0.01 -0.02 -0.02 | 0.00 0.00 | -1.37 -1.37", "O4 | -0.91 -2.08 1.50 | 0.00 0.00 0.01 | 0.00 0.00 | -1.39 -1.39", "Zr2 | 0.15 -0.64 2.77 | -0.01 -0.01 -0.02 | 0.00 0.00 | 2.74 2.73", "O5 | 2.27 1.06 -0.46 | 0.06 0.00 0.01 | 0.05 0.00 | -1.36 -1.38", "O6 | -1.63 0.30 2.04 | -0.06 -0.04 0.13 | 0.04 0.00 | -1.35 -1.36", "O7 | -1.11 -2.11 -1.05 | 0.01 -0.04 0.02 | 0.00 0.00 | -1.39 -1.39", "Hf3 | 0.49 -3.04 0.22 | 0.00 0.01 -0.01 | 0.00 0.00 | 2.78 2.78"]}, "curves_in_HSE06": {"columns": "x | Q in u½Å | the cell's energy in eV above its own minimum, of C_O–H_i(0) | of C_O–H_i(-1). Brackets mark a point that the curve leaves out, as one charge's electrons are changing their state there or before it, and a dash one that wasn't obtained.", "points": ["-1.44 | -3.86 | 2.596 | 5.394", "-1.08 | -2.88 | 1.408 | 3.833", "-0.73 | -1.96 | 0.620 | 2.608", "-0.39 | -1.04 | 0.165 | 1.653", "0.00 | 0.00 | 0.000 | 0.856", "0.25 | 0.67 | 0.059 | 0.488", "0.75 | 2.01 | 0.483 | 0.058", "1.00 | 2.68 | 0.822 | 0.000", "1.39 | 3.73 | (1.491) | 0.161", "1.75 | 4.68 | – | 0.622", "2.10 | 5.62 | – | 1.415", "2.46 | 6.59 | – | 2.610"]}, "host_crystal": {"primitive_cell_Å": ["0.0000 5.0511 0.0000", "-0.0077 0.0000 5.0781", "5.2654 0.0000 -0.0080"], "supercell_matrix": [[-2, 1, -1], [1, -2, -1], [-1, -2, 1]], "nearest_image_Å": 12.5, "means_over_directions_in_r²SCAN": {"optical_permittivity": 4.88, "static_permittivity": 23.6, "mean_longitudinal_optical_phonon_meV": 83}, "masses_of_one_band_and_valley_in_HSE06": {"electron": {"density_of_states": 1.8, "harmonic_mean": 1.8}, "hole": {"density_of_states": 2.5, "harmonic_mean": 1.7}}}, "notes_on_the_results": {"notes_with_values_in_HSE06_unless_they_name_another_method": ["C_O–H_i(0) is never the lowest charge (a negative U), by at least 0.35 eV: +1 and -1 are equal at 2.94 eV from the valence band's edge, though their lowest states and its own aren't all on one kind of site.", "This C_O–H_i(-1) lies 0.20 eV above the lowest that was found at that charge, which lies on site 4 of O's 4 kinds (2 Hf and 2 Zr at a mean 2.19 Å in the crystal). The level between the two charges' lowest states, which needs a change of site, is at 2.58 eV from the valence band's edge."]}, "run_times": ["HSE06 relaxation and search for lower electronic states in our DFT code, 4 runs (145 atoms): 28 to 38 s each on one H100.", "HSE06 in our DFT code: both charges' relaxations, the points of both curves, and the searches for lower electronic states (145 atoms): 232 s on one H100.", "HSE06 relaxation of the perfect supercell, and band edges in the primitive cell, in our DFT code (144 atoms): 24 s on one H200.", "HSE06 electron–phonon couplings with the band edges in our DFT code (145 atoms): 156 s on one H100.", "DD-r²SCAN in our DFT code: both charges' relaxations, the points of both curves, and the searches for lower electronic states (145 atoms): 285 s on one H100.", "DD-r²SCAN relaxation of the perfect supercell, and band edges in the primitive cell, in our DFT code (144 atoms): 24 s on one H200.", "HISS in our DFT code: both charges' relaxations, the points of both curves, and the searches for lower electronic states (145 atoms): 300 s on one H100.", "HISS relaxation of the perfect supercell, and band edges in the primitive cell, in our DFT code (144 atoms): 34 s on one H200.", "r²SCAN in our DFT code: both charges' relaxations, the points of both curves, and the searches for lower electronic states (145 atoms): 1,111 s on 32 vCPUs (AMD EPYC 9755).", "r²SCAN relaxation of the perfect supercell, and band edges in the primitive cell, in our DFT code (144 atoms): 17 s on 32 vCPUs (AMD EPYC)."]}